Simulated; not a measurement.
{"formula": "KCl", "space_group": "Fm-3m", "property": "relaxed structure and ground state", "method": {"name": "B3LYP", "program": "dft", "in_general": "The crystal is relaxed with density functional theory in a plane-wave PAW code, using B3LYP, a hybrid functional that was fitted to molecules, with a fifth of exact exchange, with spin. DFT starts from a learned potential's guess (PET-MAD or PET-OMat) where that lies near the starting structure, and from the starting structure too where the guess goes far. A few collinear magnetic orders are tried wherever a moment survives, and the relaxation keeps the starting symmetry unless such an order lowers it. All this is at 0 K, for perfectly ordered crystals, without zero-point energy, spin–orbit coupling, a Hubbard U or long-range dispersion forces. Here r²SCAN relaxes each crystal first and searches its magnetic orders. B3LYP then relaxes it again on a coarser k-mesh, and its energy is corrected to the usual mesh by the change that r²SCAN shows between the two. In HSE06, where we tested it, that leaves an error of about 2 meV per atom in an insulator, and up to 20 in a metal. Where both functionals give a crystal no moments and a gap of over 0.15 eV, and r²SCAN shows that the coarser mesh displaces its structure, that is corrected in the same way."}, "structure": {"cell": {"a": 6.399}, "sites": [["K", "4a", 0, 0, 0], ["Cl", "4b", 0.5, 0.5, 0.5]], "relaxed_in": "B3LYP", "starting_structure": "a measured one from the Crystallography Open Database", "before_relaxation": {"space_group": "Fm-3m", "cell": {"a": 6.288}, "sites": [["K", "4a", 0, 0, 0], ["Cl", "4b", 0.5, 0.5, 0.5]]}}, "values": {"volume_Å3_per_atom": 32.75, "density_g_per_cm3": 1.89, "formation_energy_eV_per_atom": -2.183, "band_gap_eV": 6.6, "least_direct_gap_eV": 6.6, "magnetic_order": "none"}, "measured": ["Measured at 298 K: a = 6.288 Å (Walker et al., American Mineralogist 89, 204, 2004; COD 9003112). The relaxed volume is 5.4% larger."], "notes_on_the_results": {"notes": ["Relaxed KCl: space group Fm-3m, 2 atoms in the primitive cell, 32.75 Å³ per atom, 1.89 g/cm³", "Neighbours: K has 6 Cl at 3.20 Å [KCl₆ octahedron]. Cl has 6 K at 3.20 Å.", "Formation energy: −2.183 eV per atom, from bcc K (space group Im-3m) and Cl₂ molecules.", "Magnetism: no moments.", "r²SCAN had relaxed the crystal to 31.12 Å³ per atom.", "Band gap (B3LYP): 6.60 eV, direct, at Γ. On this structure r²SCAN's gap is 5.65 eV, and direct."]}, "run_times": {"this_calculation": ["r²SCAN single point, 4 runs (2 atoms): from 1 s (9×9×9 k-mesh) to 2 s (5×5×5 k-mesh, spin-polarised) on 4 vCPUs, summing to 5 s.", "r²SCAN relaxation (2 atoms, 5×5×5 k-mesh, 3 steps): 2 s on 4 vCPUs (Intel Xeon Platinum 8488C).", "B3LYP relaxation (2 atoms, 4×4×4 k-mesh, 4 steps): 30 s on 16 vCPUs (Intel Xeon).", "r²SCAN single point with band energies, 2 runs (2 atoms, 5×5×5 k-mesh): 1 s (bands at 47 k-points) and 1 s (bands at 2 k-points) on 4 vCPUs.", "B3LYP single point (2 atoms, 4×4×4 k-mesh): 9 s on 16 vCPUs (Intel Xeon).", "Together these used 11 vCPU-minutes."]}}